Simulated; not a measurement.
{"stack_from_the_bottom_up": "W(110) | about 10 Å of melt-quenched Ti3SiN4 | W(110)", "subject": "The electrical resistance and the adhesion of a thin melt-quenched film between two conductors, as at the floor of a via in a chip's wiring.", "series": ["Conductors on both sides of about 10 Å of melt-quenched Ti3SiN4 (what changes is the conductor)", "Liners between two crystals of W(110) (what changes is the liner, which is one sheet, a film of about 1 nm, or a few such films)"], "method": {"structure": "Plane-wave PAW r²SCAN in our DFT code, at 0 K, with a smooth cutoff centred on 510 eV and no spin–orbit coupling. The slab has 192 atoms and 85 Å², with vacuum beyond it and a dipole correction. Its crystals share one plane lattice, at which each bulk was relaxed along the normal. Each lead's outer planes keep that bulk's spacing, and the upper ones move as one block. The rest was relaxed with 10 k-points in the plane and 0.2 eV of Gaussian smearing, without spin.", "search": "The film's atoms were placed at random and heated to 4750 K between frozen leads, at a chosen density, on the learned potential PET-MAD-XS. It was cooled at once or within up to 7 ps (with every mass set to 40 u), and then briefly warmed to 700 K with the leads and its thickness free. Of 45 such quenches, PET-MAD picked the lowest that kept both leads whole and were nowhere much ordered, or else the least ordered. r²SCAN relaxed 3, which can order one further, and its lowest is given. So they're small samples of a very fast quench, chosen against order, and neither the film's lowest form nor a deposited film.", "resistance": "Landauer transmission at zero bias between two semi-infinite perfect crystals, from plane-wave PAW DFT in our DFT code, in r²SCAN, PBEsol, LAK (the meta-GGA of Lebeda, Aschebrock and Kümmel) and PBEsol+SOC (with spin–orbit coupling), all on one structure. The junction's potential comes from a slab of 312 atoms, with about 15 Å or more of each crystal, k-points that span 38 Å or more, a Gaussian smearing of 0.1 eV and no search for lower electronic states. Each crystal's potential comes from a bulk run of its own. The plane waves fade out smoothly around 510 eV in r²SCAN, 480 eV in PBEsol, 570 eV in LAK and 480 eV in PBEsol+SOC. The conductance per area, G, is averaged over the electrons' energies at 300 K, with the atoms at rest, and is summed over 62 inequivalent k-points in r²SCAN, on a fixed mesh of 12×10. With G₁ and G₂ the perfect crystals' ballistic conductances, the specific resistance is 1/G − (1/G₁ + 1/G₂)/2, a formula that takes the arriving electrons' directions to be randomised. 1 fΩ m² is 10⁻¹⁵ Ω m².", "adhesion": "The stack is parted at the weakest rigid cut that was found, which may run through the film, along one of its faces or just inside a lead. The rigid work of separation leaves each half's atoms as they were. The potentials ranked 77 partings, and r²SCAN their best 2. The relaxed work is the same cut's, and is lowered by any energy that the quenched film frees by rearranging, so that cut or another may relax to much less. The whole film is also parted rigidly from each lead, which strips off any of its light atoms that have bonded to that lead, and can leave one with no neighbour. Each half keeps the stack's plane lattice, and for the relaxed work was shaken and relaxed by r²SCAN, with no search for reconstructions. The energies are single points with 20 k-points and 0.15 eV of smearing, extrapolated to none, each with a search for lower electronic states, which tries other magnetic orders in r²SCAN only. PBEsol and RPBE use r²SCAN's structures, scaled evenly to their own mean volume of the two leads."}, "checks_and_errors": {"resistance": "This method missed its lab check. On sharp joins of 27 pairs of elemental metals, the main method differed from the resistances measured in cold, mostly sputtered multilayers by a factor of 1.8 on average, with 16 too high, and several off by over threefold. A magnet counted by a quarter of the sum of its two spins' resistances. Without the 4 pairs that mix most in those samples the mean factor was 1.6. Where two pairs' measurements differ by over 75%, it ordered them rightly 83% of the time. Through a layer of h-BN it was many orders of magnitude under the one measurement, whose transferred sheet may not have been in clean contact. We found no usable measurement for a conducting liner, a residue or a compound's join. As a second code, SIESTA with TBtrans repeated 88 of our smaller junctions in PBEsol, on the same structures and by the same formula. Of those, 53 had a liner or residue, and 81 were drawn at random. It gave no result on 2 more. It hadn't finished 2 more. Our DFT code's whole resistance differed from SIESTA's by a median 1.9%, and by at most 17%.", "adhesion": "Works of adhesion missed our lab check, on 12 similar pairs, nearly all with Cu. Clean cells at 0 K differed from the measurements, most of which were made hot, by 99% of their size on average (10 too high).", "our_tests_of_these_stacks": "In 12 stacks without a quenched film, longer leads with refined k-points moved the resistance by under 4%, but by 9% through graphene, and in eight denser k-points moved the work by under 1%. The other samples show how much the arrangement matters. No wider repeat or slower quench was tried.", "limits": "Each sample is one small periodic patch, whose atoms are at rest. Semilocal functionals can make an oxide or a nitride conduct too well."}, "layers_in_r²SCAN": {"lower W": {"crystal": "bcc", "surface_cells": 12, "principal_strains_in_the_plane_percent": [0.0, 0.0], "strain_along_the_normal_percent": 0.0}, "Ti3SiN4": {"atoms": {"Ti": 27, "Si": 9, "N": 36}, "atoms_per_nm2": 84.5, "range_of_their_heights_A": 9.24}, "upper W": {"crystal": "bcc", "surface_cells": 12, "principal_strains_in_the_plane_percent": [0.0, 0.0], "strain_along_the_normal_percent": 0.0, "least_angle_between_its_closest_rows_and_those_of_the_crystal_below_deg": 0}}, "resistance": {"by_method": {"r²SCAN": {"specific_resistance_fOhm_m2": 8.11, "conductance_per_fOhm_m2": 0.1069, "perfect_crystal's_ballistic_conductance_per_fOhm_m2": 0.801, "percent_of_channels_reflected": 86.7, "change_in_the_resistance_on_every_other_k_point_percent": 0.2}, "PBEsol": {"specific_resistance_fOhm_m2": 6.85, "conductance_per_fOhm_m2": 0.1254, "perfect_crystal's_ballistic_conductance_per_fOhm_m2": 0.889, "percent_of_channels_reflected": 85.9, "change_in_the_resistance_on_every_other_k_point_percent": -0.7}, "LAK": {"specific_resistance_fOhm_m2": 9.05, "conductance_per_fOhm_m2": 0.0954, "perfect_crystal's_ballistic_conductance_per_fOhm_m2": 0.7, "percent_of_channels_reflected": 86.4, "change_in_the_resistance_on_every_other_k_point_percent": 0.7}, "PBEsol+SOC": {"specific_resistance_fOhm_m2": 7.33, "conductance_per_fOhm_m2": 0.1152, "perfect_crystal's_ballistic_conductance_per_fOhm_m2": 0.742, "percent_of_channels_reflected": 84.5, "change_in_the_resistance_on_every_other_k_point_percent": -1.0}}, "range_across_methods_as_percent_of_their_mean": 28.1, "what_it_adds_to_a_via_of_10_by_10_nm_in_r²SCAN_ohm": 81.1}, "adhesion": {"the weakest cut": {"rigid_work_of_separation_J_m2": {"r²SCAN": 4.01, "PBEsol": 4.15, "RPBE": 3.17}, "relaxed_work_of_separation_J_m2": {"r²SCAN": 2.43, "PBEsol": 2.54, "RPBE": 1.65}, "where": "The cut leaves 28 N + 22 Ti + 6 Si of the film below it and 8 N + 5 Ti + 3 Si above.", "work_functions_of_the_relaxed_faces_in_r²SCAN_eV": {"lower half": 3.69, "upper half": 4.05}}, "lower W | Ti3SiN4": {"rigid_work_of_parting_the_whole_film_from_that_lead_J_m2": {"r²SCAN": 6.87, "PBEsol": 7.15, "RPBE": 5.88}}, "Ti3SiN4 | upper W": {"rigid_work_of_parting_the_whole_film_from_that_lead_J_m2": {"r²SCAN": 5.84, "PBEsol": 6.08, "RPBE": 4.99}}}, "other_samples": [{"r²SCAN_energy_over_the_given_form_J_m2": 0.093, "r²SCAN_specific_resistance_fOhm_m2": 8.1, "r²SCAN_rigid_work_of_separation_J_m2": 3.74, "r²SCAN_relaxed_work_of_separation_J_m2": 2.54, "notes": ["The film is disordered, apart from any layering.", "The cut leaves 16 N + 13 Ti + 7 Si of the film below it and 20 N + 14 Ti + 2 Si above.", "As the halves relaxed, 7 of the film's 72 atoms moved by over 0.5 Å, and the furthest went 1.3 Å."]}, {"r²SCAN_energy_over_the_given_form_J_m2": 0.344, "r²SCAN_specific_resistance_fOhm_m2": 5.09, "spin": "Unlike the given form's, its transmission has moments of up to 0.2 μB.", "r²SCAN_rigid_work_of_separation_J_m2": 4.01, "r²SCAN_relaxed_work_of_separation_J_m2": 2.68, "notes": ["The film is disordered, apart from any layering.", "The cut leaves 6 N + 3 Ti + 2 Si of the film below it and 30 N + 24 Ti + 7 Si above.", "As the halves relaxed, 4 of the film's 72 atoms moved by over 0.5 Å, and the furthest went 0.6 Å."]}], "with_copper_for_comparison": {"Cu(111) | about 10 Å of melt-quenched Ti3SiN4 | Cu(111)": {"specific_resistance_fOhm_m2": {"r²SCAN": 5.24, "PBEsol": 4.77, "LAK": 5.4}, "rigid_work_of_separation_J_m2": {"r²SCAN": 1.95, "PBEsol": 2.13, "RPBE": 1.33}, "notes": ["The cut parts the whole film cleanly from the upper lead."]}}, "bonds_and_charges_in_r²SCAN": {"Ti3SiN4": {"its_atoms": {"Ti": {"atoms": 27, "mean_bader_charge_e": 1.72}, "N": {"atoms": 36, "mean_bader_charge_e": -1.79}, "Si": {"atoms": 9, "mean_bader_charge_e": 1.22}}, "their_neighbours": {"N-N": {"shortest_A": 2.64}, "N-Si": {"shortest_A": 1.72, "within_2.18_A": {"for_each_atom": 0.6, "mean_A": 1.79}}, "N-Ti": {"shortest_A": 1.89, "within_2.59_A": {"for_each_atom": 3.1, "mean_A": 2.09}}, "N-W": {"shortest_A": 1.99, "within_2.59_A": {"for_each_atom": 0.9, "mean_A": 2.15}}, "Si-N": {"shortest_A": 1.72, "within_2.18_A": {"for_each_atom": 2.2, "mean_A": 1.79}}, "Si-Si": {"shortest_A": 2.56, "within_2.66_A": {"for_each_atom": 0.2, "mean_A": 2.56}}, "Si-Ti": {"shortest_A": 2.5, "within_3.07_A": {"for_each_atom": 3.0, "mean_A": 2.79}}, "Si-W": {"shortest_A": 2.45, "within_3.07_A": {"for_each_atom": 1.2, "mean_A": 2.69}}, "Ti-N": {"shortest_A": 1.89, "within_2.59_A": {"for_each_atom": 4.2, "mean_A": 2.09}}, "Ti-Si": {"shortest_A": 2.5, "within_3.07_A": {"for_each_atom": 1.0, "mean_A": 2.79}}, "Ti-Ti": {"shortest_A": 2.73, "within_3.48_A": {"for_each_atom": 5.9, "mean_A": 3.08}}, "Ti-W": {"shortest_A": 2.65, "within_3.48_A": {"for_each_atom": 1.7, "mean_A": 3.01}}}, "the_leads'_atoms_that_it_touches_beyond_that_range": {"W": {"atoms": 24, "mean_bader_charge_e": 0.26}}}, "the leads' deeper relaxed planes": {"lower W": {"W": {"atoms": 24, "mean_bader_charge_e": 0.02}}, "upper W": {"W": {"atoms": 24, "mean_bader_charge_e": 0.02}}}, "net_bader_charge_e_per_nm2": {"lower W": 5.0, "Ti3SiN4": -8.1, "upper W": 3.1}}, "notes": ["The film is disordered, apart from any layering: in its most ordered slice of 16 heavy atoms, the strongest Bragg peak off the normal has 0.81 of a lattice's amplitude, against 0.69 for random places.", "Of its 36 N atoms, the lower lead bonds to 7 and the upper to 5.", "As the halves relaxed, 18 of the film's 72 atoms moved by over 0.5 Å, and the furthest went 1.3 Å.", "r²SCAN found moments of up to 0.2 μB in the lower half, 0.3 μB in the upper half, 1.7 μB in the rigid lower half and 0.7 μB in the rigid upper half, counting the slab's far faces.", "PBEsol found moments of up to 1.5 μB in the rigid lower half and 0.3 μB in the rigid upper half, counting the slab's far faces.", "RPBE found moments of up to 1.6 μB in the rigid lower half and 0.5 μB in the rigid upper half, counting the slab's far faces."], "structure": {"about": "The relaxed slab. Its first 24 atoms and its next 24 are perfect crystal, which the lower and the upper lead continue.", "cell_A": [[8.9632, 0.0, 0.0], [-4.4816, 9.507, 0.0], [0.0, 0.0, 43.0]], "atoms_A": [["W", 4.482, 3.169, 8.741], ["W", 6.722, 1.584, 8.741], ["W", 0.0, 0.0, 8.741], ["W", -2.241, 7.922, 8.741], ["W", 0.0, 6.338, 8.741], ["W", 2.241, 4.753, 8.741], ["W", 2.241, 1.584, 8.741], ["W", 4.482, 0.0, 8.741], ["W", 2.241, 7.922, 8.741], ["W", 4.482, 6.338, 8.741], ["W", -2.241, 4.753, 8.741], ["W", 0.0, 3.169, 8.741], ["W", 4.482, 1.584, 6.5], ["W", 6.722, 0.0, 6.5], ["W", 4.482, 7.922, 6.5], ["W", -2.241, 6.338, 6.5], ["W", 0.0, 4.753, 6.5], ["W", 2.241, 3.169, 6.5], ["W", 2.241, 0.0, 6.5], ["W", 0.0, 7.922, 6.5], ["W", 2.241, 6.338, 6.5], ["W", 4.482, 4.753, 6.5], ["W", 6.722, 3.169, 6.5], ["W", 0.0, 1.584, 6.5], ["W", 2.402, 5.921, 34.069], ["W", 0.161, 7.505, 34.069], ["W", -2.08, 9.09, 34.069], ["W", 0.161, 1.167, 34.069], ["W", 6.883, 2.752, 34.069], ["W", 4.642, 4.336, 34.069], ["W", 4.642, 7.505, 34.069], ["W", 2.402, 9.09, 34.069], ["W", 4.642, 1.167, 34.069], ["W", 2.402, 2.752, 34.069], ["W", 0.161, 4.336, 34.069], ["W", -2.08, 5.921, 34.069], ["W", 2.402, 4.336, 36.309], ["W", 0.161, 5.921, 36.309], ["W", -2.08, 7.505, 36.309], ["W", 4.642, 9.09, 36.309], ["W", 6.883, 1.167, 36.309], ["W", 4.642, 2.752, 36.309], ["W", 4.642, 5.921, 36.309], ["W", 2.402, 7.505, 36.309], ["W", 0.161, 9.09, 36.309], ["W", 2.402, 1.167, 36.309], ["W", 0.161, 2.752, 36.309], ["W", 6.883, 4.336, 36.309], ["W", 4.527, 7.919, 15.351], ["W", -2.233, 6.383, 15.463], ["W", -0.053, 4.71, 15.638], ["W", 2.212, 3.21, 15.362], ["W", 4.461, 1.648, 15.615], ["W", 6.791, -0.004, 15.348], ["W", 2.231, 6.347, 15.609], ["W", 4.52, 4.804, 15.513], ["W", 6.69, 3.185, 15.272], ["W", -0.112, 1.588, 15.336], ["W", 2.155, 0.164, 15.632], ["W", 0.034, 8.086, 15.629], ["W", 4.474, 6.326, 13.202], ["W", -2.23, 4.785, 13.22], ["W", 0.004, 3.183, 13.176], ["W", 2.241, 1.548, 13.234], ["W", 4.458, -0.004, 13.301], ["W", 2.231, 7.894, 13.239], ["W", 2.231, 4.768, 13.218], ["W", 4.455, 3.172, 13.218], ["W", 6.693, 1.574, 13.189], ["W", -4.462, 9.478, 13.156], ["W", -2.207, 7.93, 13.259], ["W", 0.016, 6.34, 13.308], ["W", 4.486, 4.754, 10.989], ["W", 6.719, 3.18, 10.968], ["W", -0.004, 1.59, 10.978], ["W", 2.254, 0.002, 10.987], ["W", 0.005, 7.927, 11.009], ["W", 2.239, 6.338, 10.984], ["W", 2.238, 3.176, 10.978], ["W", 4.476, 1.583, 10.998], ["W", 2.229, 9.496, 10.98], ["W", 4.486, 7.92, 10.984], ["W", -2.23, 6.354, 10.992], ["W", -0.002, 4.774, 10.993], ["W", 6.841, 1.139, 27.189], ["W", 4.59, 2.836, 27.337], ["W", 2.322, 4.283, 27.332], ["W", 0.219, 5.895, 27.466], ["W", -2.071, 7.476, 27.326], ["W", 4.528, 8.974, 27.292], ["W", 0.146, 2.76, 27.385], ["W", -2.021, 4.397, 27.416], ["W", 4.528, 5.862, 27.253], ["W", 2.295, 7.446, 27.296], ["W", 0.194, 9.153, 27.456], ["W", 2.366, 1.084, 27.336], ["W", 2.404, 9.104, 29.573], ["W", 4.635, 1.181, 29.589], ["W", 2.387, 2.75, 29.598], ["W", 0.167, 4.338, 29.632], ["W", -2.105, 5.929, 29.593], ["W", 4.626, 7.498, 29.548], ["W", 0.138, 1.162, 29.571], ["W", 6.873, 2.75, 29.579], ["W", 4.629, 4.332, 29.575], ["W", 2.414, 5.922, 29.596], ["W", 0.148, 7.516, 29.597], ["W", -2.108, 9.098, 29.586], ["W", 2.399, 7.506, 31.811], ["W", 0.162, 9.098, 31.822], ["W", 2.397, 1.167, 31.821], ["W", 0.159, 2.743, 31.83], ["W", 6.88, 4.33, 31.824], ["W", 4.639, 5.923, 31.822], ["W", 4.637, 9.091, 31.816], ["W", 6.883, 1.166, 31.816], ["W", 4.643, 2.752, 31.828], ["W", 2.406, 4.332, 31.825], ["W", 0.157, 5.92, 31.831], ["W", -2.087, 7.508, 31.828], ["Ti", 0.66, 5.32, 22.414], ["N", 1.84, 6.821, 22.479], ["Ti", -3.15, 7.301, 20.669], ["N", 2.598, 1.414, 21.831], ["N", 1.072, 4.786, 20.56], ["N", 5.837, 6.227, 18.904], ["Si", 4.086, 1.175, 22.672], ["N", -1.258, 6.028, 26.014], ["Ti", 4.862, 4.78, 20.05], ["Ti", -0.002, 7.755, 25.185], ["N", 3.14, 5.371, 18.946], ["Ti", 4.22, 6.568, 17.76], ["Si", 4.268, 9.356, 17.336], ["N", 2.316, 8.489, 20.212], ["N", -0.758, 8.988, 19.135], ["Ti", 2.428, 3.194, 20.806], ["Si", -0.495, 1.832, 25.215], ["Ti", 3.814, 7.161, 22.934], ["Ti", -0.44, 4.498, 24.934], ["N", 5.713, 4.047, 22.036], ["Ti", 2.081, 2.687, 24.945], ["N", 1.521, 4.158, 17.065], ["Si", 4.145, 4.08, 22.815], ["N", 1.526, 7.149, 17.291], ["N", 1.296, 4.24, 23.944], ["Ti", 2.34, 0.585, 20.022], ["N", 5.42, 1.274, 21.497], ["N", -0.698, 1.737, 21.325], ["Ti", 0.433, 0.397, 22.447], ["N", 0.832, 1.251, 24.196], ["Ti", 0.905, 2.25, 17.693], ["N", -0.895, 5.841, 17.162], ["Ti", 6.847, 2.411, 22.377], ["N", 4.322, 2.529, 23.864], ["Ti", 8.156, 0.349, 19.799], ["Ti", 6.013, 6.114, 24.686], ["N", -1.292, 9.116, 26.035], ["Ti", -1.351, 7.612, 22.738], ["Ti", 3.444, 3.707, 17.791], ["N", 7.25, 2.787, 24.262], ["N", 1.264, 2.232, 19.559], ["Ti", -0.45, 3.337, 20.172], ["Si", 5.66, 2.731, 25.108], ["N", 3.076, 9.262, 23.305], ["N", 2.801, 1.784, 16.89], ["Ti", 2.376, 5.628, 24.96], ["Si", -1.889, 5.088, 21.793], ["N", -1.24, 5.688, 23.379], ["N", 6.61, 3.299, 19.406], ["Ti", 1.562, 8.771, 22.07], ["N", -3.683, 9.125, 20.545], ["Ti", 1.037, 5.486, 18.394], ["Ti", 1.109, 8.677, 18.516], ["Si", -0.575, 7.522, 20.274], ["N", 5.497, 4.356, 25.934], ["N", -3.252, 7.989, 23.135], ["Ti", 6.597, 4.572, 17.8], ["Ti", -1.711, 7.361, 18.056], ["N", 5.259, 7.434, 26.008], ["N", 4.257, 6.316, 21.278], ["Ti", -2.903, 8.983, 24.957], ["Si", 5.432, 1.964, 19.833], ["Ti", 6.742, 1.733, 17.628], ["N", 5.272, 3.229, 16.858], ["N", 4.122, 5.482, 23.904], ["N", 2.116, 7.52, 25.153], ["Si", 2.639, 9.16, 25.102], ["N", -0.838, 3.006, 16.796], ["N", 3.982, 2.901, 19.683], ["N", 5.35, 0.234, 16.812], ["Ti", 2.451, 6.494, 20.53], ["N", -0.092, 9.08, 23.31]]}, "run_times": ["r²SCAN relaxation of a bulk crystal, in our DFT code (1 atoms): 4 s on 8 vCPUs (AMD EPYC).", "r²SCAN relaxation of the bulk crystals on their common plane lattice, in our DFT code (1 atoms): 7 s on 16 vCPUs (AMD EPYC).", "melting and quenching of the film with the learned potentials PET-MAD-XS and PET-MAD (192 atoms): 1,502 s on 16 vCPUs (AMD EPYC).", "r²SCAN relaxation of the stack, in our DFT code, 2 runs (192 atoms): 77 to 98 s each on one H100.", "r²SCAN relaxation of the stack, in our DFT code (192 atoms): 954 s on 32 vCPUs (AMD EPYC).", "r²SCAN single point, in our DFT code, in which at least one calculation stopped for want of memory, 4 runs: 1,230 to 7,459 s each on 32 vCPUs (AMD EPYC).", "r²SCAN single point, in our DFT code, 14 runs (60 to 192 atoms): 40 to 439 s each on one H100.", "search for the weakest rigid cut with the learned potentials PET-MAD-XS and PET-MAD, 3 runs (192 atoms): 114 to 156 s each on 16 vCPUs (AMD EPYC, Intel Xeon).", "r²SCAN single point, in our DFT code, 15 runs (66 to 121 atoms): 720 to 10,545 s each on 32 vCPUs (AMD EPYC, AMD EPYC 9755, Intel Xeon).", "r²SCAN single point, in our DFT code, in which at least one calculation stopped for want of memory, 15 runs: 404 to 3,153 s each on 16 vCPUs (AMD EPYC, Intel Xeon).", "r²SCAN relaxation of one of the parted halves, in our DFT code, 2 runs (116 to 121 atoms): 30 to 47 s each on one H100.", "PBEsol relaxation of a bulk crystal, in our DFT code (1 atoms): 8 s on 16 vCPUs (AMD EPYC).", "PBEsol single point, in our DFT code, 3 runs (116 to 192 atoms): 29 to 72 s each on one H100.", "RPBE relaxation of a bulk crystal, in our DFT code (1 atoms): 7 s on 16 vCPUs (AMD EPYC).", "RPBE single point, in our DFT code, 4 runs (60 to 192 atoms): 22 to 82 s each on one H100.", "r²SCAN relaxation of one of the parted halves, in our DFT code, 4 runs (71 to 96 atoms): 281 to 1,292 s each on 16 vCPUs (AMD EPYC, Intel Xeon).", "PBEsol single point, in our DFT code, 4 runs (60 to 76 atoms): 605 to 1,160 s each on 16 vCPUs (AMD EPYC, Intel Xeon).", "RPBE single point, in our DFT code, 2 runs (76 atoms): 674 to 1,194 s each on 16 vCPUs (AMD EPYC, Intel Xeon).", "PBEsol single point, in our DFT code, 2 runs (116 to 132 atoms): 1,029 to 1,104 s each on 32 vCPUs (AMD EPYC, Intel Xeon).", "RPBE single point, in our DFT code, 3 runs (60 to 132 atoms): 322 to 2,629 s each on 32 vCPUs (Intel Xeon).", "PBEsol single point, in our DFT code, in which at least one calculation stopped for want of memory: 2,848 s on 32 vCPUs (Intel Xeon).", "RPBE single point, in our DFT code, in which at least one calculation stopped for want of memory: 447 s on 32 vCPUs (Intel Xeon).", "RPBE single point, in our DFT code, in which at least one calculation stopped for want of memory, 2 runs: 276 to 967 s each on 16 vCPUs (AMD EPYC, Intel Xeon).", "r²SCAN transmission in our DFT code, 3 runs (312 atoms): 190 to 470 s each on one H100.", "PBEsol transmission in our DFT code (312 atoms): 166 s on one H100.", "LAK transmission in our DFT code (312 atoms): 237 s on one H100.", "transmission in our DFT code, with no result as it ran out of memory: 198 s on one H100.", "PBEsol+SOC transmission in our DFT code, in which at least one calculation stopped for want of memory: 3 s on 32 vCPUs (AMD EPYC 9755).", "PBEsol+SOC transmission in our DFT code (312 atoms): 1,499 s on one H100."]}